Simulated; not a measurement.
{"what": "Modifying a surface, as before an etch: added O, on bare HfN(100)", "coverage": "12 O atoms in the cell, which is 14.7 per nm², or 3/2 for each (1×1) cell of the unreconstructed face", "series": "The coverage changes, through 1, 2, 4, 6, 8, 12, 16 and 24 in the cell.", "method": "Plane-wave PAW DFT in our DFT code, with a smooth cutoff centred on 570 eV, a shifted 4×4 mesh, a dipole correction, and Gaussian smearing of 0.2 eV, extrapolated to zero. Slabs and gases were relaxed in r²SCAN+rVV10. RPBE and rev-vdW-DF2 are single points on the r²SCAN+rVV10 structures and lattice, and of those only rev-vdW-DF2 has dispersion. The cell keeps the untreated lattice, so a modified layer can be strained. Energies have no zero-point, thermal or spin–orbit terms, and none is a barrier. Each slab's energy had a search for lower electronic states, spin-polarised ones included. Each gas is the lowest of a few shapes, in each functional's own lowest spin, which needn't be the measured ground state.", "starting_surface": "Hf₃₂N₃₂, over 81.5 Å². The slab was cut from the bulk crystal, with 4 atomic layers. The lowest 2 are held at the bulk's places.", "search": "Basin hopping with short anneals, on the learned potentials PET-MAD-XS and PET-MAD-S (1.6), which have no spin, tried 13,676 structures, with the added atoms on the surface, in its bonds and beneath it. From the lowest, 400 more were tried on another learned potential. The lowest structures on like materials, at a neighbouring coverage (after a further search) and with other added elements were also tried here, first on a learned potential. The surface's own atoms could move, but none was added or lost. A structure didn't count if a molecule had come off, if two like added atoms had bonded, if one lay among the held atoms, or if it stood over 6 Å above the starting top. DFT calculated 20 of them and relaxed 5, with PET-MAD-S choosing the optimiser's steps. DFT ranked them without spin, apart from the few that had a search for lower states, and then tried 18 of the others again with spin. The lowest in this cell needn't be the real surface's form, nor one that it can reach.", "known_errors": "This surface's values haven't been checked against measurements. On elemental metals, r²SCAN+rVV10 overbound 14 measured adatoms by a mean 12% of their bonds (0.41 eV), and RPBE erred by 5%. Against nine measured enthalpies of reactions among main-group gases, the bare electronic energies were off by a mean 2% (0.16 eV) in r²SCAN+rVV10, 8% in RPBE, 5% in rev-vdW-DF2 and 2% in HSE06. Against four of tungsten's fluorides, which also lack spin–orbit coupling, r²SCAN+rVV10 overbound by a mean 7% (0.9 eV). Removal energies haven't been checked against measurements, and aren't etch rates. They can jump by several eV between coverages, with how well the hole heals. Of about 1,600 whose remaining atoms another calculation also reached, a fifth were over 10% lower with the rest in its lowest known form. RPBE's removal energies can be far below the others'. In one test each on Si, TiN and HfO₂, relaxing the slabs in RPBE at its own volume raised them by 1, 5 and 19% (up to 0.65 eV), which closed under a fifth of that difference. A second search, twice as hard and from another seed, ended over 0.05 eV a cell above or below the first in 3 of 78 plain overlayers, and in 33 of 76 rebuilt layers. Those 33 differed by a median 3% of the mean reaction energy (0.04 eV), and four by over 10%. On the same structures and one k-point, VASP differed from our DFT code by a mean 0.7% in both 173 reaction energies (0.01 eV) and 100 removal energies (0.03 eV). Lower structures can still have been missed. A rebuilt layer's shift of levels depends on the structure that its search ended in, which all the methods share. In 76 such layers a second search moved it by a mean 22% (0.24 eV) in r²SCAN+rVV10, and by up to 2 eV, with a change of sign. It moved 78 plain overlayers' shifts by a mean 4%, and seven of those by 0.05 to 0.5 eV.", "doubts": ["Some of these results are doubtful; see the notes after them."], "lowest_structure_in_r²SCAN+rVV10": "Back bonds broken in the cell: 40. Added atoms that lie beneath a neighbour: 3. Atoms other than H, N, O, S and halogens that lie over 1.2 Å from the starting places that they best match: 12 Hf (up to 2.3 Å; 6 lifted by over 1.5 Å, and at most 2.0). With so many moved, another matching of the atoms could give far fewer broken and new bonds. New bonds among the surface's own atoms: 9 Hf–N and 1 N–N.", "reaction_energies_eV (negative is downhill)": [{"reaction": "1/2 O₂(g) → O(surface)", "mean_from_the_starting_surface": {"r²SCAN+rVV10": -4.42, "RPBE": -3.69, "rev-vdW-DF2": -4.02}, "methods_on_its_sign": "they agree", "mean_from_8_to_12_in_the_cell": {"r²SCAN+rVV10": -3.45, "RPBE": -2.5, "rev-vdW-DF2": -3.12}}, {"reaction": "O(g) → O(surface)", "mean_from_the_starting_surface": {"r²SCAN+rVV10": -7.26, "RPBE": -6.59, "rev-vdW-DF2": -7.1}, "methods_on_its_sign": "they agree"}, {"reaction": "H₂O(g) → O(surface) + H₂(g)", "mean_from_the_starting_surface": {"r²SCAN+rVV10": -1.94, "RPBE": -1.33, "rev-vdW-DF2": -1.6}, "methods_on_its_sign": "they agree"}], "taking_off_an_atom": {"about": "The energy to take one atom of the surface into the gas, alone or with ligands from within 5 Å. PET-MAD-S ranked up to 12 unlike atoms that have enough within that reach, mostly with only their own and the nearest others, and DFT relaxed what the easiest of those left behind. That had no further search, so each value is an upper bound on its reaction's energy in this cell. A lone atom was taken from a modified site. Bonds and moves are net changes, since a like atom can drop into the hole. Only these products were tried.", "from_this_surface": [{"leaves_as": "Hf(g)", "its_unpaired_electrons_in_r²SCAN+rVV10": 2, "energy_eV": {"r²SCAN+rVV10": 14.85, "RPBE": 12.38, "rev-vdW-DF2": 13.93}, "methods_on_the_sign": "they agree", "bonds_cut": {"Hf–N": 2, "Hf–O": 4}, "net_bonds_gained_by_the_rest": {"Hf–N": -2, "N–N": 1}, "atoms_tried": 8, "largest_move_of_the_rest_Å": 1.82}, {"leaves_as": "HfO₂(g)", "its_unpaired_electrons_in_r²SCAN+rVV10": 0, "energy_eV": {"r²SCAN+rVV10": 9.86, "RPBE": 6.96, "rev-vdW-DF2": 8.89}, "methods_on_the_sign": "they agree", "bonds_cut": {"Hf–N": 2, "Hf–O": 4}, "net_bonds_gained_by_the_rest": {"Hf–O": -1, "Hf–N": -1}, "its_ligands": "It had 2 of its 2 ligands already.", "atoms_tried": 9, "largest_move_of_the_rest_Å": 1.08}, {"leaves_as": "NO(g)", "its_unpaired_electrons_in_r²SCAN+rVV10": 1, "energy_eV": {"r²SCAN+rVV10": 7.88, "RPBE": 5.77, "rev-vdW-DF2": 7.37}, "methods_on_the_sign": "they agree", "bonds_cut": {"Hf–N": 3, "N–N": 1, "Hf–O": 4}, "net_bonds_gained_by_the_rest": {"Hf–N": -1}, "its_ligands": "It had none of its 1 ligand, and took 1 from other atoms.", "atoms_tried": 8, "largest_move_of_the_rest_Å": 0.87}], "from_the_starting_surface": [{"leaves_as": "Hf(g)", "its_unpaired_electrons_in_r²SCAN+rVV10": 2, "energy_eV": {"r²SCAN+rVV10": 8.68, "RPBE": 7.59, "rev-vdW-DF2": 8.72}, "methods_on_the_sign": "they agree", "bonds_cut": {"Hf–N": 5}, "atoms_tried": 1, "largest_move_of_the_rest_Å": 0.16}]}, "the_modified_layer": {"about": "All in r²SCAN+rVV10, as means over each group. For the surface's own atoms, two numbers are the values before and after the modification. Bonds are judged by distance. A back bond joins two of the starting surface's atoms, other than H and terminal groups, and counts as broken once it's 25% longer or another atom has gone into it. ICOHP (more negative for a stronger covalent bond, and not a bond energy) and the bond order ICOBI come from our DFT code's own, still provisional projection, and compare only between bonds of the same elements. Bader's charges are left out where their basins are in doubt. Löwdin's depend on the projection, and show only trends.", "added_atoms": [{"atoms": "6 O, bonded to 3 Hf", "height_over_those_Å": 0.74, "Bader_charge_e": -1.36, "Löwdin_charge_e": -0.7, "O–Hf": {"length_Å": 2.105, "range_Å": [2.04, 2.19], "ICOHP_eV": -4.95, "ICOBI": 0.6}}, {"atoms": "3 O, bonded to 4 Hf, with at least one of those over 0.6 Å above it", "height_over_those_Å": 0.02, "Bader_charge_e": -1.39, "Löwdin_charge_e": -0.68, "O–Hf": {"length_Å": 2.138, "range_Å": [2.03, 2.27], "ICOHP_eV": -4.12, "ICOBI": 0.46}}, {"atoms": "2 O, bonded to 2 Hf", "height_over_those_Å": 1.16, "Bader_charge_e": -1.25, "Löwdin_charge_e": -0.63, "O–Hf": {"length_Å": 1.952, "ICOHP_eV": -7.15, "ICOBI": 0.95}}, {"atoms": "1 O, bonded to 4 Hf", "height_over_those_Å": 0.48, "Bader_charge_e": -1.38, "Löwdin_charge_e": -0.72, "O–Hf": {"length_Å": 2.223, "range_Å": [2.15, 2.36], "ICOHP_eV": -3.64, "ICOBI": 0.44}}], "lowest_and_highest_added_atom_over_the_starting_top_Å": [0.54, 2.79], "mean_distance_to_the_nearest_like_added_atom_Å": {"O": 2.62}, "the_surface's_atoms": [{"atoms": "3 Hf, bonded to 1 O of the added atoms", "rise_Å": 0.85, "Bader_charge_e": [1.95, 2.38], "change_of_Löwdin_charge_e": 0.44, "back_bonds_an_atom": {"before": 6.0, "kept": 3.0, "broken": 3.0, "new": {"N": 1.0}}, "kept_back_bonds": {"to": "N", "length_Å": [2.281, 2.091], "ICOHP_eV": [-3.39, -5.63], "ICOBI": [0.429, 0.758]}}, {"atoms": "1 lifted Hf, bonded to 1 O of the added atoms", "rise_Å": 1.56, "Bader_charge_e": [1.95, 2.42], "change_of_Löwdin_charge_e": 0.43, "back_bonds_an_atom": {"before": 6.0, "kept": 2.0, "broken": 4.0, "new": {"N": 3.0}}, "kept_back_bonds": {"to": "N", "length_Å": [2.292, 2.105], "ICOHP_eV": [-3.33, -5.51], "ICOBI": [0.428, 0.707]}}, {"atoms": "2 Hf, bonded to 4 O of the added atoms", "rise_Å": 1.2, "Bader_charge_e": [2.04, 2.53], "change_of_Löwdin_charge_e": 0.48, "back_bonds_an_atom": {"before": 5.0, "kept": 2.0, "broken": 3.0}, "kept_back_bonds": {"to": "N", "length_Å": [2.263, 2.163], "ICOHP_eV": [-3.99, -4.77], "ICOBI": [0.563, 0.692]}}, {"atoms": "4 lifted Hf, bonded to 4 O of the added atoms", "rise_Å": 1.69, "Bader_charge_e": [2.04, 2.6], "change_of_Löwdin_charge_e": 0.5, "back_bonds_an_atom": {"before": 5.0, "kept": 2.0, "broken": 3.0}, "kept_back_bonds": {"to": "N", "length_Å": [2.263, 2.235], "ICOHP_eV": [-3.99, -4.18], "ICOBI": [0.563, 0.566]}}, {"atoms": "1 Hf, bonded to 5 O of the added atoms", "rise_Å": 1.47, "Bader_charge_e": [2.04, 2.63], "change_of_Löwdin_charge_e": 0.58, "back_bonds_an_atom": {"before": 5.0, "kept": 1.0, "broken": 4.0}, "kept_back_bonds": {"to": "N", "length_Å": [2.264, 2.063], "ICOHP_eV": [-3.98, -5.69], "ICOBI": [0.562, 0.798]}}, {"atoms": "1 lifted Hf, bonded to 5 O of the added atoms", "rise_Å": 1.57, "Bader_charge_e": [2.04, 2.63], "change_of_Löwdin_charge_e": 0.58, "back_bonds_an_atom": {"before": 5.0, "kept": 1.0, "broken": 4.0}, "kept_back_bonds": {"to": "N", "length_Å": [2.263, 2.082], "ICOHP_eV": [-3.99, -5.49], "ICOBI": [0.563, 0.785]}}], "broken_back_bonds_in_the_cell": 40}, "levels_eV": {"work_function_before_and_after": {"r²SCAN+rVV10": [2.45, 5.12], "RPBE": [2.22, 4.84], "rev-vdW-DF2": [2.84, 5.27]}, "its_change": {"r²SCAN+rVV10": 2.67, "RPBE": 2.63, "rev-vdW-DF2": 2.44}}, "other_structures": {"others_that_r²SCAN+rVV10_relaxed_to_within_0.01_to_0.2_eV_a_cell": 3}, "structure": {"about": "Relaxed in r²SCAN+rVV10, in Cartesian Å, and without its 32 deepest atoms.", "cell": [[9.03, 0.0, 0.0], [0.0, 9.03, 0.0], [0.0, 0.0, 26.0]], "added": ["O 6.16 3.52 11.63", "O 3.79 5.85 11.60", "O 7.76 0.71 11.20", "O 1.02 7.33 11.10", "O 1.89 1.68 11.00", "O 4.41 8.42 10.80", "O 6.75 6.39 10.78", "O 8.81 4.08 10.72", "O 3.57 3.38 10.10", "O 5.79 1.30 9.68", "O 8.32 8.04 9.38", "O 1.61 5.38 9.38"], "others": ["Hf 5.24 4.94 10.65", "Hf 0.59 0.25 10.34", "Hf 7.26 2.63 10.29", "Hf 6.40 8.42 10.26", "Hf 2.95 6.94 10.22", "Hf 8.72 6.06 10.15", "Hf 3.68 1.17 10.00", "Hf 1.42 3.29 9.77", "N 2.29 8.75 9.09", "N 9.02 1.94 9.01", "N 6.20 3.85 8.83", "N 4.17 5.92 8.83", "N 6.06 8.19 8.22", "N 8.41 5.84 8.13", "Hf 4.14 3.82 8.07", "N 3.83 1.67 8.05", "N 2.00 3.40 7.53", "Hf 5.60 1.01 7.43", "Hf 7.90 7.70 7.39", "Hf 1.24 5.38 7.27", "Hf 2.42 0.18 7.08", "Hf 4.61 6.81 6.98", "Hf 6.94 4.57 6.97", "Hf 8.98 2.16 6.93", "N 2.00 2.34 6.46", "N 0.16 0.08 6.43", "N 2.38 6.90 6.41", "N 6.89 2.31 6.38", "N 4.76 4.68 6.33", "N 4.36 8.85 6.27", "N 6.63 6.56 6.24", "N 8.90 4.23 6.22"]}, "notes_on_the_results": {"doubts": ["In r²SCAN+rVV10 the work function of the slab's held back has moved by -0.77 eV (25%), so the slab is thin for this layer."]}, "run_times": ["r²SCAN+rVV10 relaxation of the starting surface in our DFT code, with other functionals' single points (64 atoms): 7,246 s on 16 vCPUs (Intel Xeon).", "r²SCAN+rVV10 relaxations of a gas in our DFT code, with other functionals' single points, 7 runs (1 to 3 atoms): 29 to 1,340 s each on 8 vCPUs (AMD EPYC, AMD EPYC 9755, Intel Xeon).", "relaxations with the treatment undone, on the learned potential PET-MAD-S (1.6): 24 s on 32 vCPUs (AMD EPYC 9755).", "r²SCAN+rVV10 relaxations of the surfaces that products leave behind, in our DFT code, with other functionals' single points, 2 runs (63 to 74 atoms): 1,274 to 4,720 s each on 32 vCPUs (AMD EPYC, AMD EPYC 9755).", "basin hopping on the learned potentials PET-MAD-XS and PET-MAD-S (1.6), 4 runs (76 atoms): 907 to 1,671 s each on 16 vCPUs (AMD EPYC, Intel Xeon).", "random changes to structures, with no calculation, 2 runs: 5 to 6 s each on 4 vCPUs (Intel Xeon).", "relaxations with a learned potential, and not DFT, 5 runs (76 atoms): 1 to 20 s each on one shared H100.", "r²SCAN+rVV10 relaxations of a coverage's candidates in our DFT code, with other functionals' single points, 2 runs (76 atoms): 4,277 to 5,997 s each on 32 vCPUs (AMD EPYC, Intel Xeon 6975P-C)."]}